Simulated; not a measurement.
{"formula": "LaVO4", "space_group": "I4_1/amd", "property": "point defect", "of": {"defect": "interstitial V"}, "method": {"name": "DD-RSH-CAM supercell at one k-point, with the atoms held where r²SCAN left them after a search in PBEsol, and corrected for its size", "program": "Our DFT code for the hybrid's energies, with VASP 6.6.1 for the search and the defect's orbitals, our DFT code for the band gap and the permittivities, and pydefect 0.10.1 for the correction", "known_error": "This sort of defect wasn't checked systematically, but donors' levels deeper than 0.1 eV were 0.4 eV from measured ones on average, and anion vacancies' 0.2 eV. Those checks against measurement, and any on this hybrid's levels in the notes, took its energies from VASP, and weren't repeated with our DFT code's, which are used here."}, "notes": ["Charges from +5 to −1 were calculated, in a supercell of 48 atoms whose images lie 9.9 Å apart. There, at one mean-value k-point, away from Γ, VASP relaxed 26 defect structures with PBEsol, and then, with r²SCAN, the best at each charge that the defect held. A relaxation stops, often at its first step in the second functional, once it is predicted to gain under 4 meV more in the first or 8 meV in the second, and that gain is counted. One that runs out of steps may have up to 50 meV left. The size correction (after Kumagai and Oba) uses a static permittivity of 10.5 to 14.9 by axis.", "Only its likeliest places were calculated, so a lower one may have been missed. Only the nearest neighbours are listed, so longer bonds may be left out.", "The remaining notes are on the crystal's structure and ground state.", "In our tests on thirteen oxides of pentavalent V, the gap in r²SCAN was from 13% narrower than the measured one to 30% wider, and more often wider."], "caution": "Some of these results are doubtful; see the notes after them.", "structure": {"origin_choice": 2, "cell": {"a": 7.468, "c": 6.543}, "sites": [["La", "4a", 0, 0.75, 0.125], ["V", "4b", 0, 0.25, 0.375], ["O", "16h", 0, 0.0731, 0.2088]], "relaxed_in": "r²SCAN", "starting_structure": "a calculated one from the Materials Project"}, "values": {"host_band_gap_eV": 6.25, "stable_charges": null, "transition_levels": [{"charges": "+5/+4", "above_valence_band_eV": 0.06, "below_conduction_band_eV": 6.19}, {"charges": "+4/+3", "above_valence_band_eV": 2.13, "below_conduction_band_eV": 4.13}, {"charges": "+3/+2", "above_valence_band_eV": 2.97, "below_conduction_band_eV": 3.28}, {"charges": "+2/0", "above_valence_band_eV": null, "below_conduction_band_eV": null}]}, "ground_state": {"method": "r²SCAN", "program": "our DFT code", "energy_above_hull_meV_per_atom": 0, "magnetic_order": "none"}, "notes_on_the_results": {"notes": ["VASP then ran DD-RSH-CAM on six of the defect's structures and on the perfect cell, with the atoms held. Those are the states that were stable in r²SCAN or might become so, and the hybrid hasn't tested any other charge. The valence-band top is the perfect cell's highest level, moved by r²SCAN's step from its k-point to the true top, and the gap of 6.3 eV is DD-RSH-CAM's by our DFT code. DD-RSH-CAM's share of exact exchange falls from 100% at short range to 26% at long range, which is the inverse of the crystal's electronic permittivity, and is half way between at 0.4 Å. Where a band edge is made of d levels whose shell isn't full, DD-RSH-CAM's gap can be far too wide: by 1 to 3 eV in the monoxides from MnO to NiO (Liu et al., 2020, J. Phys.: Condens. Matter 32, 015502). In our tests it is 0.7 eV too wide in TiO₂, whose shell is empty, and in LiCoO₂, whose cobalt has no moment, it is 6.5 eV where HSE06 gives 4.2. Our DFT code then ran each of VASP's DD-RSH-CAM supercells again, with its own PAW files, starting from VASP's spins, and sought no other spin. The hybrid's energies and forces, the potentials for its size corrections and the perfect cell's levels are all our DFT code's. VASP's runs give only the shapes and heights of the defect's orbitals, which decide whether a state counts, and the atoms' shares of the spin.", "The study in r²SCAN has these doubts. The closed shell at a charge of +1 came out unstable beside a stable open one, from whose structure it wasn't started. So a lower form or spin of it may have been missed, and its energy and levels aren't settled. The hybrid ran only on its structures, so a level beside a charge of +1 isn't settled here either.", "As the Fermi level rises through the gap, the defect's charge seems to go from +5 to +4, then +3, then +2, then 0. (+5/+4) lies 0.06 eV above the valence-band top and 6.19 eV below the conduction-band bottom. (+4/+3) lies 2.13 eV above the valence-band top and 4.13 eV below the conduction-band bottom. (+3/+2) lies 2.97 eV above the valence-band top and 3.28 eV below the conduction-band bottom. (+2/0) isn't settled: at a charge of +1, a further electron may well be held like the one before it, but this method can't show by how much. Whatever that state's energy, the charges +2 and 0 cross 3.75 eV above the valence-band top and 2.50 eV below the conduction-band bottom. The charge of 0 may not be stable at all, since the state at a charge of +1 may lie lower. No negative state was found to be stable in the gap.", "Counting from the valence-band top, the study from r²SCAN's energies, in HSE06's gap of 4.6 eV, has (+5/+4) at 0.41 eV; (+4/+2) at 1.76 eV; (+2/0) at 3.69 eV. That puts (+5/+4) 4.17 eV, (+4/+2) 2.82 eV and (+2/0) 0.90 eV below HSE06's conduction-band bottom. Not all of that study's levels are settled. That study's figures are by VASP.", "At a charge of +3, with two unpaired electrons and 96% of the atoms' spin on one V, it has 4 O at 1.88 to 1.94 Å. At a charge of +2, with three unpaired electrons and 88% of the atoms' spin on one V, it has 6 O at 2.05 to 2.13 Å. At a charge of +4, with one unpaired electron and 92% of the atoms' spin on one V, it has 6 O at 1.88 to 2.14 Å. At a charge of +5, it has 6 O at 1.78 to 2.14 Å, and 4 O atoms have moved 0.6 to 0.7 Å towards it. At a charge of 0, with one unpaired electron and 56% of the atoms' spin on one V, it has 6 O at 2.05 to 2.22 Å.", "At a charge of +5, DD-RSH-CAM leaves a force of 2.6 eV/Å, net of any in the perfect cell, on an atom, so that state might gain up to some tenths of an eV by relaxing.", "Where V has a partly filled d or f shell, its levels are less sure, since its structures and spins are r²SCAN's, and a hybrid too can misplace such a shell. That near the valence-band top, and at so high a charge, (+5/+4) may not lie in the gap at all, given the error of the correction for the cell's size. At a charge of +5 the correction for the cell's size is 4.7 eV. It takes the charge as a point, and hasn't been tested here at so high a charge, so what rests on that state is less sure than usual.", "These further numbers aren't settled. By DD-RSH-CAM's own states, at +5, +4, +3, +2, +1 and 0, (+2/+1) lies 0.42 eV inside the conduction band.", "In the study in r²SCAN, the last hole at a charge of +5 is bound hardly more deeply, if at all, than one that traps itself in the perfect crystal, which gains 0.40 eV with its self-interaction avoided. So it may belong or pass to the host, and that charge may not be stable."]}, "run_times": {"this_property": ["Our DFT code, r²SCAN DFPT permittivity and Born charges with their ground state (12 atoms, 45 k-points, 45-point k-mesh for the density and further k-points of its own for the field's response): 18 s on 4 vCPUs (AMD EPYC).", "Our DFT code, RPA@r²SCAN dielectric matrix at one q-point with its ground state (12 atoms, 4 k-points, 761 empty bands, 150 eV screening cutoff): 14 s on 16 vCPUs (AMD EPYC).", "Our DFT code, DD-RSH-CAM single point (12 atoms, 3×3×3 k-mesh): 11 s on 16 vCPUs (AMD EPYC).", "Our DFT code, DD-RSH-CAM's screened stand-in single point with band energies (12 atoms, 3×3×3 k-mesh, bands at 1 k-point): 32 s on 16 vCPUs (AMD EPYC).", "Our DFT code, r²SCAN single point (12 atoms, 45 k-points): 4 s on 4 vCPUs (AMD EPYC).", "Our DFT code, HSE06 single point with band energies (12 atoms, 3×3×3 k-mesh, bands at 1 k-point): 13 s on 16 vCPUs (AMD EPYC).", "Our DFT code, r²SCAN single point with band energies (12 atoms, 5×5×5 k-mesh, bands at 4 k-points): 5 s on 4 vCPUs (AMD EPYC).", "Our DFT code, r²SCAN DFPT Γ-point phonons, permittivity and Born charges with their ground state (12 atoms, 45 k-points, 45-point k-mesh for the density and further k-points of its own for the field's response): 10 s on 16 vCPUs (AMD EPYC).", "pydefect, finite-size charge corrections, 41 runs: 2 to 4 s each on 4 vCPUs, summing to 94 s.", "Our DFT code, DD-RSH-CAM single point of a supercell, 7 runs (1 k-point): from 87 s (49 atoms) to 16 min (49 atoms, spin-polarised) on 4 vCPUs (Intel Xeon), summing to 44 min.", "Its runs, timed or not, include those on the perfect crystal, and the semilocal search for the defect's structures."]}}